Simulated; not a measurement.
{"material": "HfO2 with La on 6.25% of the cation sites and Nb on 6.25% of the cation sites, as a (001) film at +2% biaxial strain", "series": ["Fluorite oxides with 2 La on cation sites and 2 Nb on cation sites, in a cell of 32 formula units, as a (001) film at +2% strain: the host changes", "HfO2 with 2 X on cation sites and 2 Nb on cation sites, in a cell of 32 formula units, as a (001) film at +2% strain: the element X changes", "HfO2 with 2 La on cation sites and 2 Nb on cation sites, in a cell of 32 formula units, as a (001) film: the strain changes"], "method": "Plane-wave PAW DFT in our DFT code, with static nuclei, in a neutral periodic cell of 32 formula units, Hf28La2Nb2O64. Structures were searched with the learned potential PET-MAD, which also proposed the steps, and relaxed on r²SCAN+rVV10's forces at the k-point (¼, ¼, ¼). Values in r²SCAN, PBEsol and LDA are each relaxed again in that functional, on its own lattice, and HSE06's are single points on the r²SCAN+rVV10 structures. Energies, gaps and charges are taken on four k-points that include Γ, after a search for lower electronic states, which also tries spin in the main method, and in the others if the gap is narrow. A gap is between the last filled and the first empty level there, a defect's included. The smooth cutoff is centred at 570 eV, or 510 eV in HSE06. The film is a bulk cell with no surfaces, whose plane is held at this strain from the same composition's stress-free polar phase (positive is tensile). It can stretch and shear out of that plane. The polar phase's long axis is a, its polar and spacer layers alternate along b, and its polar axis is c. Space groups are those of the pure oxides. The starting state was tested for a plateau by relaxing its atoms further, towards 0.001 eV/Å, and then its cell if they moved, and any fall of over 0.5 meV per formula unit was kept. The reversed states and any minimum on a route weren't tested so. The cations are in one fixed quasi-random arrangement. Coordinations are Hoppe's effective ones, with their weighted bond lengths. The dopants' and vacancies' sites aren't searched again in the reversed state, so it can differ in energy. Uniform reversal is a climbing elastic band on which the rows of anions along c are held in step, as is the ions' net shift along a and b. The atoms are otherwise free. A barrier is its top over the starting state. That top wasn't tested for a second unstable direction, so a lower way may lie beside it. The polarisation is half the charge that a reversal moves along c, by Berry phases. Those phases, and the images' and the reversed state's energies, are at (¼, ¼, ¼). The steepest slope is the field along c at which the band's own path would run downhill throughout. Nothing is relaxed in a field, so it only estimates the intrinsic coercive field. Real films switch by nuclei and moving walls, at lower fields. The free path holds no atoms, and its barrier depends on the cell's size. It was searched with PET-MAD, on which its way between the saddles rests. The other methods have only the saddle that is highest in the main one.", "known_errors": ["The checks against measurements give mean differences, for r²SCAN+rVV10 unless another method is named. Our marks were set beforehand. A value's is in brackets, and changes between compositions or stresses have to be within 50% of their size, with 80% going the right way.", "The polarisation by the tetragonal route, against spontaneous ones inferred from Y-doped HfO2 films: 12% off on 3 values (mark 20%). This met our marks.", "That polarisation, against √3 times the remanent one of (111) HfO2 films with Ce, Y or Zr: 2.1 times as large on 5 values (mark 20%); the changes are 46% off; 2 of 2 go the right way. This missed our marks. A remanent value counts only the part of a film that is polar and switches.", "The steepest slope of a uniform reversal's energy against its polarisation, on the route where it's least, against the coercive fields along c of (111) HfO2 films with Ce, Y or Zr: 7.7 times as large on 5 values (mark 50%). This missed our marks. Films switch by nuclei and moving walls.", "Barriers have no measured values. Other dopants weren't checked, nor the effects of vacancies or strain.", "VASP's r²SCAN+rVV10 differs by 4% on 22 barriers (of 74 meV per formula unit on average).", "In undoped crystals, on 24 barriers (of 106 meV per formula unit on average), the differences from the RPA are 5% for r²SCAN+rVV10, 7% for r²SCAN, 5% for PBEsol, 9% for LDA and 12% for HSE06.", "The free path is searched twice, the second time harder, and the lower sound one is kept. ", "Our DFT code warns that the Berry phases' mesh is coarse, but 2×2×4 k-points changed 15 polarisations by 0.3% at most.", "Another quasi-random arrangement of the dopants changed 48 uniform barriers by 11% on average, and 37 meV per formula unit at most."], "doubts": ["Some of these results are doubtful; see the notes after them."], "starting_state": {"r²SCAN+rVV10": {"a_b_c_A": [5.362, 5.16, 5.024], "angles_deg": [89.5, 89.8, 90.0], "volume_per_cation_site_A3": 34.75, "by_element": {"La": {"coordination": 6.8, "bond_A": 2.391, "bader_charge_e": 2.16}, "Hf": {"coordination": 6.5, "bond_A": 2.141, "bader_charge_e": 2.73}, "Nb": {"coordination": 5.9, "bond_A": 2.034, "bader_charge_e": 2.87}, "O": {"coordination": 3.2, "bond_A": 2.138, "bader_charge_e": -1.35}}, "mean_anion_shifts_from_fluorite_A": {"tetragonal_along_a": 0.378, "polar_along_c": 0.251, "antipolar_along_c": 0.258}, "mean_stress_in_the_plane_GPa": 7.7}, "gap_eV": {"r²SCAN+rVV10": 3.53, "HSE06": 4.64}}, "uniform_reversal": {"by the tetragonal structure": {"motion": "The threefold oxygens go back through their fluorite sites, and the same layers end polar.", "barrier_meV_per_formula_unit": null, "polarisation_uC_per_cm2": {"r²SCAN+rVV10": 43.4, "r²SCAN": 39.0, "PBEsol": 43.8, "LDA": 48.1}, "reversed_state's_energy_meV_per_formula_unit": {"r²SCAN+rVV10": -5.5, "r²SCAN": -5.7, "PBEsol": -5.2, "LDA": -5.3}, "no_field": "The r²SCAN+rVV10 band left this route.", "r²SCAN+rVV10": {"tetragonal_minimum": "a distorted one, in which only 18% of the Hf and Zr that could have eight bonds keep them", "note": "A structure on the way lies below both polar states, so they're only metastable against it.", "anions'_mean_travel_against_the_cations_A": 0.504, "effective_charge_of_an_anion_over_that_travel_e": -1.87, "images": {"charge_switched_uC_per_cm2": [0.0, 5.6, 10.7, 15.4, 20.3, 27.1, 33.1, 37.1, 40.7, 42.1, 43.6, 44.3, 43.4, 42.6, 43.1, 43.8, 44.6, 45.3, 45.8, 48.2, 51.1, 56.6, 63.4, 70.7, 76.3, 81.3, 86.8], "energy_meV_per_formula_unit": [0.0, 6.9, 11.6, 12.4, 13.7, 5.6, -16.3, -37.1, -32.0, -15.2, 1.3, 9.0, 8.0, 12.5, 17.1, 13.7, -1.9, -22.6, -37.1, -40.6, -25.3, -3.1, 8.0, 4.2, 5.9, 1.3, -5.5], "largest_force_left_eV_per_A": 0.04}}, "top": {"r²SCAN+rVV10": {"a_b_c_A": [5.362, 5.16, 5.073], "angles_deg": [90.1, 95.7, 90.0], "volume_per_cation_site_A3": 34.92, "by_element": {"La": {"coordination": 7.5, "bond_A": 2.422, "bader_charge_e": 2.17}, "Hf": {"coordination": 6.1, "bond_A": 2.114, "bader_charge_e": 2.73}, "Nb": {"coordination": 5.2, "bond_A": 1.973, "bader_charge_e": 2.85}, "O": {"coordination": 3.0, "bond_A": 2.113, "bader_charge_e": -1.35}}, "mean_anion_shifts_from_fluorite_A": {"tetragonal_along_a": 0.356, "polar_along_c": 0.004, "antipolar_along_c": -0.062}, "mean_stress_in_the_plane_GPa": 2.8}, "gap_eV": {"r²SCAN+rVV10": 3.85, "HSE06": 4.96}}}, "with the layers changing roles": {"motion": "The spacer layers turn polar as the polar ones turn into spacers. Halfway is the Pbcn structure, or the tetragonal one where the antipolar shift vanishes.", "barrier_meV_per_formula_unit": {"r²SCAN+rVV10": 11.0, "r²SCAN": 2.6, "PBEsol": 9.5, "LDA": 21.7, "HSE06": 1.8}, "HSE06_along_the_band": {"about": "The r²SCAN+rVV10 top is image 5, where the start is 0. HSE06 was run on each inner image whose r²SCAN+rVV10 energy over the start is positive and exceeds 80% of HSE06's at that top, and its highest counts as its top. Its own path wasn't relaxed.", "energy_by_image_meV_per_formula_unit": {"1": 0.0, "2": 1.8, "3": 1.0, "4": -1.3, "5": -3.9, "6": -8.5, "7": -14.8, "18": -1.7, "19": 1.5, "20": -1.9}}, "polarisation_uC_per_cm2": {"r²SCAN+rVV10": 43.5, "r²SCAN": 39.3, "PBEsol": 43.9, "LDA": 48.2}, "steepest_slope_as_a_field_there_and_back_MV_per_cm": {"r²SCAN+rVV10": [22.7, 19.2], "r²SCAN": [22.5, 22.5], "PBEsol": [23.8, 24.9], "LDA": [29.0, 26.9]}, "reversed_state's_energy_meV_per_formula_unit": {"r²SCAN+rVV10": -3.2, "r²SCAN": -3.1, "PBEsol": -3.2, "LDA": -3.2}, "antipolar_shift_near_halfway_A": {"r²SCAN+rVV10": 0.24, "r²SCAN": 0.25, "PBEsol": 0.25, "LDA": 0.24}, "r²SCAN+rVV10": {"note": "A structure on the way lies below both polar states, so they're only metastable against it.", "anions'_mean_travel_against_the_cations_A": 0.505, "effective_charge_of_an_anion_over_that_travel_e": -1.87, "images": {"charge_switched_uC_per_cm2": [0.0, 3.8, 7.4, 10.6, 14.4, 19.4, 23.6, 26.9, 31.4, 35.5, 39.6, 45.2, 49.4, 54.5, 59.4, 63.7, 66.0, 69.2, 73.2, 78.0, 82.7, 87.1], "energy_meV_per_formula_unit": [0.0, 3.8, 9.1, 11.0, 10.9, 11.0, 9.4, 4.8, -7.2, -24.0, -39.3, -46.7, -36.4, -30.8, -31.2, -30.7, -19.8, -5.4, 5.1, 6.4, 0.8, -3.2], "largest_force_left_eV_per_A": 0.08}}, "top": {"r²SCAN+rVV10": {"a_b_c_A": [5.362, 5.16, 5.098], "angles_deg": [89.4, 94.2, 90.0], "volume_per_cation_site_A3": 35.17, "by_element": {"La": {"coordination": 6.9, "bond_A": 2.376, "bader_charge_e": 2.15}, "Hf": {"coordination": 6.2, "bond_A": 2.116, "bader_charge_e": 2.73}, "Nb": {"coordination": 5.0, "bond_A": 1.972, "bader_charge_e": 2.85}, "O": {"coordination": 3.0, "bond_A": 2.115, "bader_charge_e": -1.35}}, "mean_anion_shifts_from_fluorite_A": {"tetragonal_along_a": 0.411, "polar_along_c": 0.138, "antipolar_along_c": 0.256}, "mean_stress_in_the_plane_GPa": 2.9}, "gap_eV": {"r²SCAN+rVV10": 3.6, "HSE06": 4.72}}}, "across the cation planes": {"motion": "The threefold oxygens go on through a plane of cations, by the Pbcm structure. That moves charge the opposite way to the other two routes.", "barrier_meV_per_formula_unit": {"r²SCAN+rVV10": 162.8, "r²SCAN": 184.6, "PBEsol": 163.1, "LDA": 150.8, "HSE06": 199.2}, "polarisation_uC_per_cm2": {"r²SCAN+rVV10": 72.4, "r²SCAN": 76.0, "PBEsol": 72.2, "LDA": 69.8}, "steepest_slope_as_a_field_there_and_back_MV_per_cm": {"r²SCAN+rVV10": [16.4, 16.0], "r²SCAN": [17.6, 17.1], "PBEsol": [16.7, 16.4], "LDA": [16.3, 16.3]}, "reversed_state's_energy_meV_per_formula_unit": {"r²SCAN+rVV10": 1.8, "r²SCAN": 1.9, "PBEsol": 1.4, "LDA": 1.1}, "r²SCAN+rVV10": {"anions'_mean_travel_against_the_cations_A": 0.752, "effective_charge_of_an_anion_over_that_travel_e": -2.09, "images": {"charge_switched_uC_per_cm2": [0.0, 8.3, 19.2, 33.8, 51.6, 71.8, 91.9, 110.0, 124.8, 136.1, 144.7], "energy_meV_per_formula_unit": [0.0, 9.1, 40.1, 91.5, 142.0, 162.5, 143.0, 94.7, 43.6, 11.3, 1.8], "largest_force_left_eV_per_A": 0.08}}, "top": {"r²SCAN+rVV10": {"a_b_c_A": [5.362, 5.16, 4.864], "angles_deg": [90.8, 89.8, 90.0], "volume_per_cation_site_A3": 33.64, "by_element": {"La": {"coordination": 7.1, "bond_A": 2.414, "bader_charge_e": 2.14}, "Hf": {"coordination": 6.5, "bond_A": 2.15, "bader_charge_e": 2.72}, "Nb": {"coordination": 5.8, "bond_A": 2.018, "bader_charge_e": 2.85}, "O": {"coordination": 3.1, "bond_A": 2.138, "bader_charge_e": -1.35}}, "mean_anion_shifts_from_fluorite_A": {"tetragonal_along_a": 0.366, "polar_along_c": 0.605, "antipolar_along_c": 0.606}, "mean_stress_in_the_plane_GPa": 9.8}, "gap_eV": {"r²SCAN+rVV10": 3.32, "HSE06": 4.41}}}}, "easiest_uniform_route": {"r²SCAN+rVV10": "with the layers changing roles", "r²SCAN": "with the layers changing roles", "PBEsol": "with the layers changing roles", "LDA": "with the layers changing roles", "HSE06": "with the layers changing roles"}, "lowest_free_path_found": {"search": "PET-MAD relaxed 14 paths, towards 3 reversed states. The one that was kept, by its r²SCAN+rVV10 top, began as the route with the layers changing roles, taken as a moving front. It has 2 high summits in PET-MAD, of which r²SCAN+rVV10 refined 1.", "barrier_meV_per_formula_unit": {"r²SCAN+rVV10": 8.8, "r²SCAN": 1.4, "PBEsol": 7.6, "LDA": 18.9}, "PET-MAD": {"deepest_well_on_the_way_under_both_polar_states_meV_per_formula_unit": 66}, "r²SCAN+rVV10": {"barrier_eV_per_cell": 0.28, "barrier_over_the_lowest_uniform_one": 0.8, "rows_of_oxygen_at_the_top": {"under a fifth of the way": 14, "on their way": 2, "over four fifths of the way": 0}}, "top": {"r²SCAN+rVV10": {"a_b_c_A": [5.362, 5.16, 5.068], "angles_deg": [89.4, 92.0, 90.0], "volume_per_cation_site_A3": 35.03, "by_element": {"La": {"coordination": 6.9, "bond_A": 2.392, "bader_charge_e": 2.16}, "Hf": {"coordination": 6.3, "bond_A": 2.124, "bader_charge_e": 2.73}, "Nb": {"coordination": 5.3, "bond_A": 1.986, "bader_charge_e": 2.86}, "O": {"coordination": 3.1, "bond_A": 2.121, "bader_charge_e": -1.35}}, "mean_anion_shifts_from_fluorite_A": {"tetragonal_along_a": 0.4, "polar_along_c": 0.194, "antipolar_along_c": 0.258}, "mean_stress_in_the_plane_GPa": 4.7}, "gap_eV": {"r²SCAN+rVV10": 3.61, "HSE06": 4.72}}}, "changes": {"from": "HfO2 with La on 6.25% of the cation sites and Nb on 6.25% of the cation sites, as a (001) film at 0% biaxial strain", "the barrier to uniform reversal with the layers changing roles, in meV per formula unit": "Not compared, as the two cases' bands pass by different structures halfway.", "the barrier to uniform reversal across the cation planes, in meV per formula unit": {"r²SCAN+rVV10": 11.9, "r²SCAN": 20.2, "PBEsol": 10.9, "LDA": 1.7, "HSE06": 20.8, "methods_agree_on_the_sign": "too close to tell"}, "the barrier on the lowest free path found, in meV per formula unit": {"r²SCAN+rVV10": -31.3, "r²SCAN": -40.7, "PBEsol": -30.9, "LDA": -20.3, "methods_agree_on_the_sign": "yes", "note": "The two paths lead to different reversed states, by different routes, which the methods can rank differently."}, "the polarisation that reverses by the tetragonal structure, in μC/cm²": {"r²SCAN+rVV10": -8.4, "r²SCAN": -10.4, "PBEsol": -8.1, "LDA": -6.3, "methods_agree_on_the_sign": "yes"}, "the polarisation that reverses across the cation planes, in μC/cm²": {"r²SCAN+rVV10": 3.9, "r²SCAN": 5.8, "PBEsol": 3.6, "LDA": 1.6, "methods_agree_on_the_sign": "yes"}}, "r²SCAN+rVV10_structure_at_the_top_with_the_layers_changing_roles": {"cell_A": [[10.724, 0.0, 0.0], [0.0, 10.319, 0.0], [-0.75, 0.106, 10.169]], "fractional_positions": {"La": "0.0045 0.0066 0.0004; 0.5079 0.5025 0.4989", "Hf": "0.0250 0.0148 0.5083; 0.9772 0.2495 0.2586; 0.9894 0.2685 0.7718; 0.0187 0.5154 0.0069; 0.0141 0.5141 0.4970; 0.9815 0.7632 0.2738; 0.9766 0.7466 0.7523; 0.2325 0.0059 0.2542; 0.2351 0.9834 0.7701; 0.2600 0.2371 0.9937; 0.2746 0.2295 0.5044; 0.2280 0.5054 0.7574; 0.2760 0.7336 0.0134; 0.2614 0.7428 0.4950; 0.5134 0.0172 0.9967; 0.5237 0.0117 0.5025; 0.4845 0.2429 0.2499; 0.4794 0.2615 0.7713; 0.5208 0.5156 0.0077; 0.4936 0.7712 0.2691; 0.7314 0.0135 0.2511; 0.7380 0.9816 0.7737; 0.7601 0.2450 0.9971; 0.7787 0.2318 0.5129; 0.7350 0.4868 0.2693; 0.7348 0.4999 0.7561; 0.7706 0.7370 0.0082; 0.7638 0.7379 0.4956", "Nb": "0.2335 0.4795 0.2690; 0.4762 0.7533 0.7594", "O": "0.1482 0.1471 0.1295; 0.1131 0.1450 0.3764; 0.1847 0.1014 0.6140; 0.1224 0.1439 0.8612; 0.0648 0.4075 0.1841; 0.1718 0.4011 0.4259; 0.0703 0.4051 0.6648; 0.1595 0.3936 0.9115; 0.1844 0.6001 0.1203; 0.1074 0.6375 0.3704; 0.1508 0.6337 0.6188; 0.1046 0.6353 0.8732; 0.0796 0.8948 0.1853; 0.1708 0.8994 0.4204; 0.0642 0.9005 0.6777; 0.1731 0.8794 0.9212; 0.3906 0.1196 0.1204; 0.3650 0.0949 0.3789; 0.4338 0.1440 0.6140; 0.3613 0.1106 0.8706; 0.3081 0.3578 0.1640; 0.3976 0.3379 0.3944; 0.3197 0.3566 0.6713; 0.4170 0.3511 0.9361; 0.4385 0.6517 0.1172; 0.3420 0.6141 0.3575; 0.3953 0.6327 0.6407; 0.3576 0.6072 0.8829; 0.3228 0.8569 0.1713; 0.4241 0.8433 0.4336; 0.3176 0.8513 0.6642; 0.4153 0.8559 0.9044; 0.6352 0.1460 0.1191; 0.6088 0.1341 0.3696; 0.6827 0.0962 0.6127; 0.6073 0.1376 0.8690; 0.5597 0.4051 0.1780; 0.6753 0.3769 0.4178; 0.5813 0.3888 0.6840; 0.6656 0.4036 0.9221; 0.6812 0.6045 0.1119; 0.6209 0.6432 0.3611; 0.6598 0.6341 0.6273; 0.6003 0.6529 0.8729; 0.5677 0.9143 0.1677; 0.6634 0.8934 0.4088; 0.5624 0.8905 0.6816; 0.6649 0.9027 0.9379; 0.8747 0.1228 0.1366; 0.8629 0.1072 0.3826; 0.9388 0.1459 0.6204; 0.8476 0.1272 0.8609; 0.8181 0.3548 0.1647; 0.9208 0.3552 0.4141; 0.8235 0.3540 0.6731; 0.9201 0.3525 0.9344; 0.9329 0.6507 0.1137; 0.8620 0.6110 0.3704; 0.9021 0.6164 0.6202; 0.8575 0.6038 0.8797; 0.8173 0.8550 0.1760; 0.9224 0.8513 0.4368; 0.8119 0.8474 0.6612; 0.8896 0.8484 0.8930"}}, "notes_on_the_results": {"doubts": ["In r²SCAN+rVV10 the band by the tetragonal structure falls into another phase, and has its top between two forms of that, so its top (17.5 meV per formula unit) isn't counted as this route's barrier, and nor are the other methods'.", "In r²SCAN+rVV10 the band with the layers changing roles passes through a structure 44 meV per formula unit below both polar states. The barrier that is given counts from the start, and the climb out of that structure is larger.", "In PET-MAD the free path passes through a structure 66 meV per formula unit below both polar states. The barrier that is given counts from the start, and the climb out of that structure is larger.", "The structure found as the free path's top lies no higher than an end of its path in HSE06 (-0.8 meV per formula unit), so it's no top there, and isn't given as a barrier."]}, "run_times": ["tighter r²SCAN+rVV10 relaxations of the phases in our DFT code, 5 runs (96 atoms): 65 to 93 s each on 8 vCPUs (AMD EPYC, AMD EPYC 9755).", "one route's r²SCAN+rVV10 relaxations and elastic bands in our DFT code, with starts and steps from PET-MAD, 4 runs (96 atoms): 890 to 3,547 s each on 8 vCPUs (AMD EPYC 9755, Intel Xeon Platinum 8488C).", "a search for paths with PET-MAD, and its r²SCAN+rVV10 saddles in our DFT code, 2 runs (96 atoms): 1,118 to 2,319 s each on 16 vCPUs (AMD EPYC 9755, Intel Xeon 6975P-C).", "r²SCAN+rVV10 single points in our DFT code, with a search for lower electronic states and Bader charges (96 atoms): 2,470 s on 8 vCPUs (AMD EPYC 9755).", "the phases, bands and saddle relaxed again in r²SCAN, in our DFT code, with steps from PET-MAD (96 atoms): 4,395 s on 8 vCPUs (AMD EPYC 9755).", "tighter r²SCAN relaxations of the phases in our DFT code (96 atoms): 326 s on 8 vCPUs (AMD EPYC 9755).", "r²SCAN single points in our DFT code, with a search for lower electronic states (96 atoms): 942 s on 8 vCPUs (AMD EPYC 9755).", "the phases, bands and saddle relaxed again in PBEsol, in our DFT code, with steps from PET-MAD (96 atoms): 3,136 s on 8 vCPUs (AMD EPYC 9755).", "tighter PBEsol relaxations of the phases in our DFT code (96 atoms): 260 s on 8 vCPUs (AMD EPYC 9755).", "PBEsol single points in our DFT code, with a search for lower electronic states (96 atoms): 293 s on 8 vCPUs (AMD EPYC 9755).", "the phases, bands and saddle relaxed again in LDA, in our DFT code, with steps from PET-MAD (96 atoms): 3,610 s on 8 vCPUs (AMD EPYC 9755).", "tighter LDA relaxations of the phases in our DFT code (96 atoms): 191 s on 8 vCPUs (AMD EPYC 9755).", "LDA single points in our DFT code, with a search for lower electronic states (96 atoms): 262 s on 8 vCPUs (AMD EPYC 9755).", "HSE06 single points in our DFT code, with a search for lower electronic states, 2 runs (96 atoms): 77 to 120 s each on one H100.", "r²SCAN+rVV10 single points in our DFT code, with a search for lower electronic states and Berry phases (96 atoms): 4,822 s on 8 vCPUs (AMD EPYC 9755).", "r²SCAN single points in our DFT code, with a search for lower electronic states and Berry phases (96 atoms): 5,508 s on 8 vCPUs (AMD EPYC 9755).", "PBEsol single points in our DFT code, with a search for lower electronic states and Berry phases (96 atoms): 1,544 s on 8 vCPUs (AMD EPYC 9755).", "LDA single points in our DFT code, with a search for lower electronic states and Berry phases (96 atoms): 1,513 s on 8 vCPUs (AMD EPYC 9755)."]}